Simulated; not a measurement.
{"formula": "TlCuUTe4", "space_group": "P2_1/m", "property": "Bader charges", "method": {"name": "r²SCAN+rVV10, with Bader's analysis of the density", "program": "our DFT code", "known_error": "In our tests on over 100 crystals, our DFT code's and VASP's mean charges of an element differed by 0.01 e in the median, and by about 0.3 e at most, in perchlorates, where our DFT code's match a calculation with all the electrons."}, "notes": ["Sites are numbered by element in the order of the structure's list, and are given only where an element's atoms differ by 0.05 e or more.", "A Bader charge is not an oxidation state: in a salt it's usually smaller, and in an alloy it also counts how the atoms share the space.", "Our own script averages the atoms' charges, and gives any maximum of the density on a bond between two like atoms of a non-metal or metalloid to those atoms.", "Electrons between the atoms, as in an electride, count as an atom's unless the density has a maximum there.", "The values leave out spin–orbit coupling.", "The remaining notes are on the crystal's structure and ground state.", "A partly filled 5f shell has several states in r²SCAN, and a calculation can end in one that is up to 0.1 eV per atom above the lowest, with another gap and another ranking of the magnetic orders. In our tests, r²SCAN's volumes for metals with moments on uranium ran from 4% too small to 7% too large.", "DFT can miss strong correlation in the 5f bands of uranium, so the real states at the Fermi level may be quite different.", "r²SCAN+rVV10 can give a metal moments that are too large, or that the real one lacks, and can choose the wrong order."], "caution": "The crystal's structure or ground state is in some doubt; see the notes after the results.", "structure": {"cell": {"a": 7.497, "b": 6.164, "c": 9.559, "beta": 108.42}, "sites": [["Tl", "2e", 0.2466, 0.25, 0.0566], ["Cu", "2e", 0.7309, 0.25, 0.6746], ["U", "2e", 0.2763, 0.25, 0.5636], ["Te", "2e", 0.5608, 0.25, 0.8648], ["Te", "2e", 0.569, 0.25, 0.399], ["Te", "4f", 0.0179, 0.5057, 0.7169]], "relaxed_in": "r²SCAN+rVV10", "starting_structure": "a calculated one from the Alexandria database"}, "values": {"mean_charges_e": {"Tl": 0.52, "Cu": 0.15, "U": 1.71, "Te": -0.59}, "charges_of_unlike_sites_e": {"Te1": -0.65, "Te2": -0.72, "Te3": -0.5}, "mean_basin_volumes_Å3": {"Tl": 30.4, "Cu": 14.9, "U": 22.0, "Te": 35.6}}, "ground_state": {"method": "r²SCAN+rVV10", "program": "our DFT code", "energy_above_hull_meV_per_atom": 41, "magnetic_order": "antiferromagnetic", "kind_of_order_is_decided_in_this_method": false}, "notes_on_the_results": {"notes": ["The remaining notes are on the crystal's structure and ground state.", "The ground state's moments on uranium are the spins alone, without the orbital moments that spin–orbit coupling brings. The real moments on uranium, and their order, may be quite different, and in many such metals they vanish.", "The magnetic order is undecided, since the lowest states are too close to rank with confidence.", "In its magnetic order, a distortion strains the crystal by up to 0.6% and shifts atoms by up to 0.08 Å, which is averaged out in the structure that is given."]}, "run_times": {"this_property": ["Our DFT code, r²SCAN+rVV10 single point with Bader charges (28 atoms, 120 k-points, spin-polarised): 21 min on 16 vCPUs (Intel Xeon)."]}}